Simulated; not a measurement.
{"formula": "Ca2Rh5InGa2", "space_group": "P4/mbm", "property": "Bader charges", "method": {"name": "r²SCAN, with Bader's analysis of the density", "program": "our DFT code", "known_error": "In our tests on over 100 crystals, our DFT code's and VASP's mean charges of an element differed by 0.01 e in the median, and by about 0.3 e at most, in perchlorates, where our DFT code's match a calculation with all the electrons."}, "notes": ["Sites are numbered by element in the order of the structure's list, and are given only where an element's atoms differ by 0.05 e or more.", "A Bader charge is not an oxidation state: in a salt it's usually smaller, and in an alloy it also counts how the atoms share the space.", "Our own script averages the atoms' charges, and gives any maximum of the density on a bond between two like atoms of a non-metal or metalloid to those atoms.", "Electrons between the atoms, as in an electride, count as an atom's unless the density has a maximum there."], "values": {"mean_charges_e": {"Ca": 1.36, "Rh": -0.78, "In": 0.52, "Ga": 0.32}, "charges_of_unlike_sites_e": {"Rh1": -0.83, "Rh2": -0.76}, "mean_basin_volumes_Å3": {"Ca": 12.6, "Rh": 20.8, "In": 16.7, "Ga": 12.4}}, "structure": {"cell": {"a": 10.146, "c": 3.322}, "sites": [["Ca", "4g", 0.1736, 0.6736, 0], ["Rh", "2c", 0, 0.5, 0.5], ["Rh", "8j", 0.0647, 0.2065, 0.5], ["In", "2a", 0, 0, 0], ["Ga", "4g", 0.3734, 0.8734, 0]], "relaxed_in": "r²SCAN", "starting_structure": "a calculated one from the Alexandria database"}, "ground_state": {"method": "r²SCAN", "program": "our DFT code", "energy_above_hull_meV_per_atom": 23, "magnetic_order": "none"}, "run_times": {"this_property": ["Our DFT code, r²SCAN single point with Bader charges (20 atoms, 256 k-points): 18 s on 16 vCPUs (AMD EPYC)."]}}